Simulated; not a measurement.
{"formula": "Ag3SbCl8", "space_group": "C222", "property": "Bader charges", "method": {"name": "r²SCAN+rVV10, with Bader's analysis of the density", "program": "our DFT code", "known_error": "In our tests on over 100 crystals, our DFT code's and VASP's mean charges of an element differed by 0.01 e in the median, and by about 0.3 e at most, in perchlorates, where our DFT code's match a calculation with all the electrons."}, "notes": ["Sites are numbered by element in the order of the structure's list, and are given only where an element's atoms differ by 0.05 e or more.", "A Bader charge is not an oxidation state: in a salt it's usually smaller, and in an alloy it also counts how the atoms share the space.", "Our own script averages the atoms' charges, and gives any maximum of the density on a bond between two like atoms of a non-metal or metalloid to those atoms.", "The values leave out spin–orbit coupling.", "The remaining notes are on the crystal's structure and ground state.", "r²SCAN+rVV10 puts Cu's and Ag's filled d levels too high, so such a compound's gap is typically 1 to 2 eV too narrow, and can close."], "values": {"mean_charges_e": {"Ag": 0.61, "Sb": 2.31, "Cl": -0.52}, "charges_of_unlike_sites_e": {"Ag1": 0.57, "Ag2": 0.63, "Cl1": -0.58, "Cl2": -0.5, "Cl3": -0.5}, "mean_basin_volumes_Å3": {"Ag": 21.0, "Sb": 12.5, "Cl": 29.5}}, "structure": {"cell": {"a": 7.74, "b": 9.469, "c": 8.603}, "sites": [["Ag", "2a", 0, 0, 0], ["Ag", "4k", 0.25, 0.25, 0.8026], ["Sb", "2d", 0, 0, 0.5], ["Cl", "4g", 0, 0.2587, 0], ["Cl", "4h", 0, 0.2503, 0.5], ["Cl", "8l", 0.2222, -0.008, 0.698]], "relaxed_in": "r²SCAN+rVV10", "starting_structure": "a calculated one from the Alexandria database"}, "ground_state": {"method": "r²SCAN+rVV10", "program": "our DFT code", "energy_above_hull_meV_per_atom": 64, "magnetic_order": "none"}, "run_times": {"this_property": ["Our DFT code, r²SCAN+rVV10 single point with Bader charges (12 atoms, 128 k-points): 55 s on 4 vCPUs (Intel Xeon)."]}}